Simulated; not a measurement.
{"property": "binding energies and charge levels of a defect pair", "host": "rutile GeO₂", "formula": "GeO2", "space_group": "P4_2/mnm", "defect": "Sb on a site of Ge next to Sb on a site of Ge", "symbol": "Sb_Ge–Sb_Ge", "method": "The defects' values and the gaps are calculated by DFT, and not measured. The main ones are the hybrid HSE06's, with PBE0's and r²SCAN's beside them where those were obtained. The program is the DFT code, a plane-wave PAW code, at 420 eV, with one mean-value k-point in each supercell. In every functional the cell is held at r²SCAN's lattice, and the host's sites and the distances between them are r²SCAN's. At each charge r²SCAN relaxed many starts in the small cell (sites, bonds made or broken, spins and random moves), and the best of those in the main cell. HSE06 then relaxed the best few at the charges that might be stable, with further starts where a carrier might settle on one atom. PBE0, whose gap is wider, relaxed HSE06's lowest states again. Charged cells have Kumagai and Oba's correction (Phys. Rev. B 89, 195205), by our own code, with the static permittivity. Band edges are the perfect crystal's in the same functional, a hybrid's from a coarse mesh plus r²SCAN's change to a fine one, and they aren't shifted to the measured gap. As a check of the size, r²SCAN's lowest structures were relaxed again in the large cell. There is no spin–orbit coupling, dispersion term or vibrational energy. Each run's spin is collinear and fixed. Open shells with no net spin were tried only on dangling bonds in a covalent crystal, or where some moments had turned over by themselves. Holes on separate anions were mostly tried only with parallel spins, so their net spin is undecided.", "known_error": "Against 60 measured levels of pairs, most of them in Si and none a deep one in an oxide, this method's HSE06 missed by 0.09 eV on average and by at most 0.42, so close levels or spins may be in the wrong order, and 14 of the 60 came out metastable or at or beyond a band's edge. Against 18 measured binding energies HSE06 missed by 0.21 eV on average and by at most 0.74, nearly always binding too strongly. Other functionals' values weren't checked against measurements. Levels in wide-gap oxides and nitrides are probably less sure, since they move with the share of exact exchange. The large cell moved about 95% of r²SCAN's levels and bindings by 0.09 eV or less, though it tends to move a layered host's further. Searching 61 defects again, with three times the random moves, found a lower state in HSE06 for 5 of them, by 0.2 to 0.5 eV, and at 7 of 183 stable charges.", "definitions": "The two parts are nearest neighbours of their kinds of site, and an interstitial lies beside its partner or on an atom beside it. A binding energy is the separate parts' energy less the pair's, so it's positive where they attract. At a fixed charge the parts share it in the cheapest way that their counted states allow, which may leave a hole (h⁺) or an electron (e⁻) to the crystal. At a given Fermi level each has its own stable charge, and electrons come and go at that level. A neutral defect is the lowest of its neutral state and its charged ones with their carriers given to the crystal, at the band's edge or self-trapped. Each charge has the lowest sites, shape and spin that were found for it, so a level may join states on unlike sites. Levels are thermodynamic. Stable charges, structures and unlabelled values are HSE06's. A level at or just beyond an edge is of a localised state, and may lie inside the real gap, above all where HSE06's is too narrow. Another functional's values are for the same charges, from its own valence band, and may lie outside its own gap. They're left out where no such state was obtained in it, or its lowest isn't counted. A state isn't counted if a carrier has over 30% of its weight spread on the far half of the atoms, so shallow, hydrogen-like levels are missing, and such a donor or acceptor shows as charged across the gap. Nor is one in which the host breaks down at an extreme charge, by joining its anions with more holes than the parts bring or by further atoms leaving their sites, though most that have a milder charge's shape do count, as do most pairs with v_O at +2. Such states weren't searched in full. A state's energy is its cell's less the perfect cell's, with its electrons exchanged at the valence band's top and no reservoir for its atoms. Its nearest atoms are in Å from its middle. An atom's moment is the spin in its share of the cell, which can be a neighbour's dangling bond's. A small v is a vacancy.", "notes_with_values_in_HSE06_unless_they_name_another_method": [], "band_gap_eV": {"HSE06": 3.74, "PBE0": 4.47, "r2SCAN": 2.52}, "binding_energies": {"at_fixed_charge": [{"reaction": "Sb_Ge(+1) + Sb_Ge(+1) → Sb_Ge–Sb_Ge(+2)", "binding_eV": {"HSE06": -0.41, "PBE0": -0.41, "r2SCAN": -0.41, "r2SCAN_in_the_large_cell": -0.37}}], "by_fermi_level_in_HSE06": [{"fermi_level": "the valence band's top", "reaction": "Sb_Ge(+1) + Sb_Ge(+1) → Sb_Ge–Sb_Ge(+2)", "binding_eV": {"HSE06": -0.41}}, {"fermi_level": "mid-gap", "reaction": "Sb_Ge(+1) + Sb_Ge(+1) → Sb_Ge–Sb_Ge(+2)", "binding_eV": {"HSE06": -0.41}}, {"fermi_level": "the conduction band's bottom", "reaction": "Sb_Ge(+1) + Sb_Ge(+1) → Sb_Ge–Sb_Ge(+2)", "binding_eV": {"HSE06": -0.41}}], "between_neutral_defects_in_HSE06": {"binding_eV": {"HSE06": -0.41}, "with_their_carriers_in_the_crystal": ["Sb_Ge–Sb_Ge(+2)", "Sb_Ge(+1)"]}, "further_apart_in_r2SCAN": {"charge": 2, "about": "Some pairings beyond nearest neighbours, on the nearest pair's kinds of site, each relaxed once at its spin, with no search. A negative energy means that it's bound more strongly.", "pairings": [{"sites_apart_Å": 4.41, "energy_above_the_nearest_pair_eV": {"r2SCAN": -0.21}}]}}, "stable_charges_in_HSE06": [2], "charge_transition_levels": [], "parts_alone": {"Sb_Ge": {"stable_charges_in_HSE06": [1], "charge_transition_levels": []}}, "states": [{"method": "HSE06", "charge": 2, "stable_for_fermi_levels_eV": [0.0, 3.74], "net_spin_μB": 0, "structure": "One Sb lies on a 6-fold site of Ge, with 6 O at 1.93 to 1.96 Å. One Sb lies on a 6-fold site of Ge, with 6 O at 1.93 to 1.97 Å. Those two atoms are 3.53 Å apart.", "energy_eV": {"HSE06": -4387.132}, "of_which_Kumagai_Oba_correction_eV": 0.949, "nearest_atoms": ["Sb -1.13 1.13 -0.73", "Sb 1.13 -1.13 0.73", "O -1.98 1.98 -2.24", "O 2.50 -2.50 0.72", "O 0.24 -1.98 2.24", "O 1.98 -0.24 2.24", "O -1.98 1.98 0.80", "O 0.22 -1.95 -0.78", "O 1.95 -0.22 -0.78", "O 0.28 2.48 -0.71", "O -2.48 -0.28 -0.71", "O -0.23 0.23 -2.22", "O -0.26 0.26 0.79"], "next_state_found": {"method": "HSE06", "higher_by_eV": {"HSE06": 0.17}, "net_spin_μB": 0, "structure": "One Sb lies on a 6-fold site of Ge, with 6 O at 1.92 to 1.96 Å. One Sb lies on a 6-fold site of Ge, with 6 O at 1.92 to 1.96 Å. Those two atoms are 3.02 Å apart."}}], "search": {"charges_tried": [-2, -1, 0, 1, 2], "r2SCAN_relaxations_in_the_small_cell": 213, "r2SCAN_relaxations_in_the_main_cell": 18, "HSE06_relaxations": 5}, "host_crystal": {"lattice": "relaxed in r²SCAN", "primitive_cell_Å": ["0.0000 0.0000 2.8698", "4.4105 0.0000 0.0000", "0.0000 4.4105 0.0000"], "atoms_Å": ["Ge 0.0000 0.0000 0.0000", "Ge 2.2052 2.2052 1.4349", "O 1.3496 1.3496 0.0000", "O 3.0609 3.0609 0.0000", "O 0.8556 3.5549 1.4349", "O 3.5549 0.8556 1.4349"], "static_permittivity_in_r2SCAN_xx_yy_zz": [14.1, 14.1, 10.4], "supercells": {"small": {"atoms": 84, "nearest_image_Å": 9.7}, "main": {"atoms": 144, "nearest_image_Å": 12.3, "matrix": [[3, 0, 2], [-3, 2, 0], [-3, 0, 2]], "k_point": [0.23, -0.23, 0.25]}, "large": {"atoms": 360, "nearest_image_Å": 16.4}}}, "run_times": ["search of many r²SCAN relaxations, four at a time, in the small cell, 7 runs (84 atoms): 758 to 1,037 s each on 16 vCPUs (AMD EPYC).", "r²SCAN relaxation, in the main cell, 20 runs: 38 to 205 s each on 8 vCPUs (AMD EPYC, Intel Xeon).", "HSE06 band edges, in the primitive cell (6 atoms): 9 s on 32 vCPUs (AMD EPYC).", "r²SCAN band edges, in the primitive cell, 2 runs (6 atoms): 5 to 11 s each on 32 vCPUs (AMD EPYC).", "HSE06 relaxation, in the main cell, 6 runs: 5 to 13 s each on one H100.", "r²SCAN relaxation, in the large cell, 2 runs: 5 to 6 s each on one H100.", "PBE0 relaxation, in the main cell, 2 runs: 5 to 6 s each on one H100.", "PBE0 band edges, in the primitive cell (6 atoms): 12 s on 32 vCPUs (AMD EPYC)."]}